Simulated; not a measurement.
{"formula": "Cs3TiF7", "space_group": "P4/mbm", "property": "Seebeck coefficient against doping and temperature", "of": {"carriers": "holes"}, "method": {"name": "Boltzmann equation at a constant relaxation time, on HSE06's bands with spin–orbit coupling, as our own script fitted them to its levels and r²SCAN's", "program": "The DFT code and BoltzTraP2 26.3.1", "known_error": "In our only tests with gaps over 1 eV in r²SCAN, on three oxides and TiCoSb, whose gaps reach 2.2 eV, it fell short of all 14 measured coefficients, typically by a third. Our checks add no k-points between the lines that a note describes, so a value can occasionally be off by several times what they show, above all where many bands cross near an edge, as in a supercell."}, "notes": ["Each mass is that of one parabolic band with as many holes and the same conductivity or Seebeck coefficient.", "The values without an axis are for grains of all orientations side by side.", "While one sign of carrier conducts, the coefficient depends on how the relaxation time changes with energy, and not on its length. The second set of values has scattering in proportion to the density of states, which in doped crystals missed measurements by more, nearly always falling short, and sometimes had the wrong sign.", "Doping only moves the Fermi level in the static crystal's bands, which is crude at 10²¹ per cm³. Phonon drag and polarons are left out, and whether the crystal can be so doped or so heated isn't calculated.", "The remaining notes are on the crystal's structure and ground state.", "The gap of a halide in r²SCAN is typically 25 to 35% too narrow, by our tests."], "caution": "Some of these results are doubtful; see the notes after them.", "structure": {"cell": {"a": 8.41, "c": 6.311}, "sites": [["Cs", "2a", 0, 0, 0], ["Cs", "4h", 0.191, 0.691, 0.5], ["Ti", "2d", 0, 0.5, 0], ["F", "2b", 0, 0, 0.5], ["F", "4g", 0.1573, 0.6573, 0], ["F", "8k", 0.3898, 0.8898, 0.2123]], "relaxed_in": "r²SCAN", "starting_structure": "a measured one from the Crystallography Open Database"}, "values": {"net_doping_per_cm3": [1e+18, 1e+19, 1e+20, 1e+21], "seebeck_coefficient_microvolt_per_K": {"300 K": [797, 598, 399, 197], "600 K": [835, 636, 438, 237], "900 K": [853, 655, 456, 255]}, "seebeck_coefficient_with_scattering_by_density_of_states_microvolt_per_K": {"300 K": [812, 613, 414, 210], "600 K": [842, 644, 445, 244], "900 K": [859, 661, 462, 261]}, "seebeck_coefficient_by_axis_microvolt_per_K": {"a": {"300 K": [794, 595, 396, 192], "600 K": [823, 625, 426, 224], "900 K": [840, 641, 443, 241]}, "c": {"300 K": [null, null, null, null], "600 K": [952, 753, 554, 350], "900 K": [933, 735, 536, 331]}}, "conductivity_over_relaxation_time_1e18_per_ohm_m_s": {"300 K": [0.0088, 0.088, 0.88, 8.7], "600 K": [0.0078, 0.078, 0.78, 7.6], "900 K": [0.0069, 0.069, 0.69, 6.7]}, "conductivity_over_relaxation_time_by_axis_1e18_per_ohm_m_s": {"a": {"300 K": [0.013, 0.13, 1.3, 13], "600 K": [0.011, 0.11, 1.1, 10], "900 K": [0.0089, 0.089, 0.88, 8.5]}, "c": {"300 K": [null, null, null, null], "600 K": [0.0021, 0.021, 0.21, 2.4], "900 K": [0.003, 0.03, 0.3, 3.1]}}, "fermi_level_below_the_valence_band_top_eV": {"300 K": [-0.19, -0.13, -0.07, 0.0], "600 K": [-0.41, -0.29, -0.17, -0.04], "900 K": [-0.65, -0.47, -0.29, -0.1]}, "conductivity_mass_in_electron_masses": {"300 K": [3.2, 3.2, 3.2, 3.3], "600 K": [3.6, 3.6, 3.6, 3.7], "900 K": [4.1, 4.1, 4.1, 4.2]}, "seebeck_mass_in_electron_masses": {"300 K": [10, 10, 10, 9.4], "600 K": [7.0, 7.0, 7.0, 6.6], "900 K": [5.4, 5.4, 5.4, 5.1]}, "highest_power_factor_over_relaxation_time_1e10_W_per_m_K2_s": {"300 K": 34, "600 K": 43, "900 K": 44}, "doping_at_that_power_factor_per_cm3": {"300 K": 1e+21, "600 K": 1e+21, "900 K": 1e+21}, "seebeck_coefficient_at_that_power_factor_microvolt_per_K": {"300 K": 197, "600 K": 237, "900 K": 255}, "gap_of_these_bands_eV": 5.16}, "ground_state": {"method": "r²SCAN", "program": "dft", "energy_above_hull_meV_per_atom": 0, "magnetic_order": "none"}, "notes_on_the_results": {"notes": ["The bands are r²SCAN's, corrected by a fit to HSE06's own levels at 35 k-points. Near the edges the fit misses a point that is left out of it by about 1 meV, on average.", "The bands have a gap of 5.16 eV, against a gap of 3.60 eV in r²SCAN with spin–orbit coupling.", "Within 0.3 eV of their top, the valence bands have maxima at Γ (one valley, shared by 2 bands), at M (one valley, 0.02 eV lower), at Γ (one valley, 0.09 eV lower), at M (one valley, 0.11 eV lower) and further off at other points. Valleys with a barrier of under 15 meV between them count as one. Where two bands cross, the interpolation can make the crossing look like a valley.", "The sums count the calculated bands' states within 1.2 eV of the band edges, with BoltzTraP2's limit on the Fermi function's argument (fd._FD_XMAX) set to 60. For the second set, our script finds the mean squared velocity at each energy in bins of 0.005 meV, on up to eight randomly shifted k-meshes.", "BoltzTraP2 interpolated the bands from 278 k-points that symmetry leaves distinct, and misses further points near the edges by about 1 meV. The crystal's lattice planes lie up to 8.4 Å apart, so each k-point near a band edge was put on a line of 16 across the zone, at right angles to those planes. As a check, the sums were repeated with lines of half as many, with other random shifts. That changes the given tables of Seebeck coefficients and conductivities by 5% or less, with a coefficient's size taken as at least 86 μV/K and at most 500. Any that it changes by over 5%, or doesn't give, is null, as is an axis's coefficient wherever its conductivity is. So is any mass or power factor that rests on one, or itself changes by over 10%, or whose best doping isn't settled.", "The highest power factor is sought among the dopings of 10¹⁷ to 10²¹ per cm³ that give the coefficient the carriers' own sign, and leave the Fermi level within 0.5 eV of the gap. At 300, 600 and 900 K it is still rising at one of those limits."]}, "run_times": {"this_property": ["r²SCAN+SOC single point with band energies, 6 runs (22 atoms, 24 k-points): from 12 s (bands at 9 k-points) to 66 s (bands at 77 k-points) on 16 vCPUs, summing to 3.2 min.", "Gaussian-process model of a hybrid's correction to the bands, 3 runs: 1 to 2 s each on 4 vCPUs (Intel Xeon), summing to 4 s.", "HSE06+SOC single point with band energies, 3 runs (22 atoms, 8 k-points, light settings): from 1.8 min to 3.9 min (both of those: bands at 9 k-points) on 32 vCPUs (Intel Xeon), summing to 7.8 min.", "r²SCAN+SOC single point with band energies, 3 runs (22 atoms, 24 k-points): from 35 s (bands at 60 k-points) to 87 s (bands at 59 k-points) on 16 vCPUs (Intel Xeon), summing to 2.7 min.", "BoltzTraP2, band interpolation and Boltzmann transport, 2 runs (22 atoms, 12 bands): 14 s (165 irreducible k-points) and 20 s (278 irreducible k-points) on 4 vCPUs (AMD EPYC).", "BoltzTraP2, band interpolation and search for valleys (22 atoms, 12 bands, 105 irreducible k-points): 3 s on 4 vCPUs (AMD EPYC).", "Together these used 5.8 vCPU-hours."]}}